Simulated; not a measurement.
{"formula": "BaGeN2", "space_group": "Cmce", "property": "effective masses", "method": {"name": "r²SCAN without spin–orbit coupling or phonons, as the bare bands' conductivity masses, averaged over each edge's carriers at 300 K", "program": "The DFT code and BoltzTraP2 26.3.1", "known_error": "In our tests against HSE06 with spin–orbit coupling, r²SCAN's mean masses were 8% off for the electrons of 12 semiconductors and 13% off for the holes of nine, which were mostly too light."}, "notes": ["A carrier's mass is the harmonic mean over directions.", "The distance to the next band is the least at one k-point, among the states within 0.1 eV of the edge.", "The remaining notes are on the crystal's structure and ground state.", "The gap in r²SCAN is typically 20 to 30% too narrow, by our tests."], "structure": {"cell": {"a": 5.807, "b": 11.868, "c": 7.701}, "sites": [["Ba", "8f", 0, 0.1715, 0.0714], ["Ge", "8f", 0, 0.0554, 0.6453], ["N", "8e", 0.25, 0.3775, 0.25], ["N", "8f", 0, 0.1004, 0.4066]], "relaxed_in": "r²SCAN", "starting_structure": "a calculated one from the Open Quantum Materials Database"}, "values": {"electron_mass_mₑ": 0.36, "electron_masses_by_direction_mₑ": {"along b": 0.28, "along a": 0.38, "along c": 0.49}, "electron_density_of_states_mass_mₑ": 0.36, "effective_density_of_conduction_states_at_300_K_per_cm3": 5.4e+18, "conduction_bottom_at": "Γ", "distance_to_the_next_conduction_band_eV": 0.49, "hole_mass_mₑ": 1.4, "hole_masses_by_direction_mₑ": {"along a": 0.81, "along c": 1.1, "along b": 20}, "hole_density_of_states_mass_mₑ": 2.1, "effective_density_of_valence_states_at_300_K_per_cm3": 7.5e+19, "valence_top_at": "Γ", "distance_to_the_next_valence_band_eV": 0.09}, "ground_state": {"method": "r²SCAN", "program": "dft", "energy_above_hull_meV_per_atom": 0, "magnetic_order": "none"}, "run_times": {"this_property": ["r²SCAN single point with band energies, 5 runs (16 atoms, 45 k-points): from 7 s (bands at 51 k-points) to 15 s (bands at 320 k-points) on 16 vCPUs (AMD EPYC), summing to 60 s.", "r²SCAN single point with band energies (16 atoms, 45 k-points, bands at 33 k-points): 18 s on 4 vCPUs (AMD EPYC).", "BoltzTraP2, band interpolation and Boltzmann transport (16 atoms, 7 bands, 522 irreducible k-points): 19 s on 4 vCPUs (AMD EPYC).", "Together these used 18 vCPU-minutes."]}}